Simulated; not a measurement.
{"formula": "PdTe2", "space_group": "Pnnm", "property": "optical response and colour of a metal", "method": {"name": "r²SCAN+rVV10", "program": "dft", "known_error": "In our tests on 21 metals, its reflectance near 633 nm missed the measured one by 4 percentage points in the median, but by 19 to 28 in copper, TiN and AuAl₂, and in an earlier test by 38 in VN."}, "notes": ["The spectrum is that of independent particles, without local fields or spin–orbit coupling. The free electrons' damping isn't calculated, but taken as 0.1 eV. The transitions between bands are smeared by 0.1 eV, and their lifetimes, which would smooth peaks and dips, are left out.", "A reflectance is a flat surface's at normal incidence, and the colour is that of its mirror reflection in daylight. They and ε are means over polarisations. The film is free-standing and has that mean ε, and the sunlight is AM1.5G. The sphere is far smaller than the wavelength, and a value for a range is a mean over photon energy.", "The lowest plasmon is taken as the first energy at which ε₁ rises through zero with an ε₂ under 2, or under 5 if that zero is sharp. The strongest peak of energy loss can lie far higher. Over 8 eV ε₁ often grazes zero, so the plasmon can be many eV wide, and another zero could have counted. Its energy hasn't been tested against measurement."], "structure": {"cell": {"a": 5.493, "b": 6.752, "c": 4.123}, "sites": [["Pd", "2a", 0, 0, 0], ["Te", "4g", 0.2103, 0.3727, 0]], "relaxed_in": "r²SCAN+rVV10", "starting_structure": "a calculated one from the Alexandria database"}, "values": {"unscreened_plasma_energy_of_free_electrons_eV": 4.2, "least_unscreened_plasma_energy_over_polarisations_eV": 3.68, "polarisation_of_plasmon_and_onset": "along b", "lowest_plasmon_eV": 16.98, "interband_onset_eV": null, "reflectance_percent": {"450 nm": 42, "550 nm": 53, "633 nm": 59, "650 nm": 58}, "permittivity_at_633_nm": {"ε1": -6.8, "ε2": 15}, "interband_ε2": {"0.5 eV": 73, "0.75 eV": 56, "1 eV": 36, "1.25 eV": 26, "1.5 eV": 19, "2 eV": 14, "3 eV": 10, "5 eV": 5.8}, "plasmonic_quality_−ε1/ε2_at_633_nm": 0.44, "colour_CIELAB": {"L*": 78, "a*": 3, "b*": 11, "C*": 11}, "sunlight_absorbed_by_an_opaque_piece_percent": 39, "daylight_through_a_10_nm_film_percent": 36, "width_of_hyperbolic_range_eV": 0.0, "absorption_of_a_small_sphere_in_water_um2_per_um3": {"400 to 700 nm": 23, "700 to 1350 nm": 6.3}, "mean_interband_ε2_from_800_to_2500_nm": 41}, "measured": ["Measured on PdTe2 (P-3m1): plasma energy 4.5 eV (in the basal plane, 10 K, infrared reflectivity)."], "ground_state": {"method": "r²SCAN+rVV10", "program": "dft", "energy_above_hull_meV_per_atom": 62, "magnetic_order": "none"}, "notes_on_the_results": {"notes": ["The free electrons' plasma energy is 4.20 eV (3.7 along a, 4.6 along b and 4.3 along c). The plasmon is given for light polarised along b, where the crystal conducts best. That polarisation's ε₁ first rises through zero at 2.51 eV, but with an ε₂ of 7.7 that is too damped to count as a plasmon. The lowest zero that is sharp, or has little loss, is the plasmon at 16.98 eV.", "Up to 8 eV, the mean ε₂ of the transitions between bands has a local peak of 6.4 at 6.6 eV. For light polarised along b, the ε₂ of the transitions between bands is already over 1 at 0.3 eV, the lowest energy that is looked at, so no onset is given. A clear window, in which it stays under 1 just above the plasmon, is looked for only where the plasmon lies under 5 eV.", "At 633 nm, by axis, ε is −12 + 19i along a, −4.2 + 15i along b and −4.5 + 11i along c. Depending on the polarisation, it reflects 67% along a, 55% along b and 54% along c, a contrast of 13 points.", "The absorption of a small sphere of it in water has no strong, clear peak between 0.5 and 5 eV, but rises to 69 μm² per μm³ by 5 eV. The sphere's plasmon needs ε₁ near −3.5 and a small ε₂.", "From 3.51 eV to 6.99 eV, ε₁ is negative for one polarisation and positive for another, and that is the widest of several such stretches. But to count as hyperbolic it has to be larger in size than ε₂ in both, and no such range is 0.05 eV wide. Within that stretch it comes nearest at 6.40 eV, where ε is −1.9 + 5.0i along a, 0.32 + 5.8i along b and 3.3 + 6.9i along c.", "The remaining notes are on the crystal's structure and ground state.", "The crystal lies 62 meV per atom above another structure of this formula, a measured one (COD 2004955) in space group P-3m1."]}, "run_times": {"this_property": ["r²SCAN+rVV10 single point with independent-particle optics (6 atoms, 400 k-points, 200-point k-mesh for the optics, 105 bands, k·p interpolation between the k-points): 56 s on 4 vCPUs (AMD EPYC)."]}}